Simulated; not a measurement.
{"film": "amorphous MgSiO₃", "gas": "N₂", "method": "Plane-wave PAW DFT in VASP 6.6.1, at Γ, in fixed periodic cells with one neutral molecule or atom of the gas. The learned potential PET-MAD-S 1.6, with D3, proposed the sites and paths, and chose the optimiser's steps. Any structure here was then relaxed on r²SCAN+rVV10's own forces, with a cutoff of 400 eV and VASP's standard PAW datasets for most non-metals. Those settings also gave the vibrations, and leave multiple bonds such as N₂'s about 1% too long. Energies are single points at those structures, with more accurate datasets and a cutoff of 600 eV, in r²SCAN+rVV10, rev-vdW-DF2, PBE0-D3(BJ) and r²SCAN. The last lacks long-range dispersion, and any of them may prefer another site or path than the first's. Spin is assumed to be absent. Energies have no zero-point or thermal term, unless they say so.", "cells": "The film is modelled by 5 periodic cells, with no surface, which were chosen from 8 for a low energy and a wide gap. They were quenched from the melt, with springs to keep hot anions from pairing: 5 by the learned potential NEP89, under 1 GPa, at a median of about 9 K/ps. The learned potential PET-MAD-S 1.6 then annealed each briefly and kept whichever of 210 or more local disturbances lowered it, and r²SCAN+rVV10 relaxed it to zero stress. This case tried 5 of them, with their atoms relaxed again in VASP.", "check_against_measurements": "This case has no verdict of its own. r²SCAN+rVV10's medians, with zero-point energy, were compared with measurements by marks that were set beforehand. For He, Ne, H₂, O₂, Ar and N₂ in plain, melt-quenched amorphous SiO₂ they're 0.07 eV from silica glass's heats of solution on average, and five bind too strongly. That passes the mark of 0.1 eV, but is 64% of their mean size, so it shows little more than that they're small. SiO₂ of ordinary density that was built by bond switching does the same.", "known_errors": "These are in r²SCAN+rVV10, with percentages of the values' mean size. A case's cells scatter by 0.12 eV (33%) on average, as a standard deviation, so a median of five is itself rough. In cells of 22 films, nearly all of light elements, eight k-points, relaxing at the final settings, or single points in a second code (our DFT code) each moved the value by at most 0.006 eV (under 2%) on average, as did eight copies of the cell with one molecule, in the learned potential. A harder search from another seed found a site more than 0.05 eV lower in 1 of 30 cells, by 0.38 eV (57% of that one).", "film_alone": {"atoms_in_a_cell": {"Mg": 22, "O": 66, "Si": 22}, "density_g_per_cm3": 2.81, "median_gap_at_Γ_eV": {"r²SCAN+rVV10": 4.24, "rev-vdW-DF2": 3.65, "PBE0-D3(BJ)": 6.2, "r²SCAN": 4.34}}, "definitions": "A cell's energy of solution is that of moving one molecule or atom from the vacuum to the lowest site found in that cell, and is negative where it binds. The gas has to stay whole, with no new covalent bond, though it may bind to a metal's ion, and H₂O, NH₃, HF and H₂ to any cation. The potential relaxed it from dozens of starts in each cell, and r²SCAN+rVV10 from the lowest few of those. A real film also has rare sites that cells so small lack, which could hold the first of a gas more tightly. The gas's vibrations are harmonic, with the film held. One whose force constant is negative or under 0.05 eV/Å² is listed as soft, and is raised to that wherever it's used. The film's strain energy is that of its atoms as they stand, with the gas taken away, minus the relaxed film's. Two of the film's atoms count as bonded up to 0.33 Å beyond their covalent radii's sum, but not a metal to a metal, Si or Ge, nor two cations that only share an edge. A bond is listed as broken or made only if their distance also changes by more than 0.5 Å.", "cells_with_a_value": 5, "free_gas_in_r²SCAN+rVV10": {"bonds_Å": [1.111], "wavenumbers_per_cm": [2500]}, "median_energy_of_solution_eV": {"r²SCAN+rVV10": 0.25, "rev-vdW-DF2": 0.48, "PBE0-D3(BJ)": 0.28, "r²SCAN": 0.56}, "methods_with_dispersion_agree": {"on_the_sign": true, "spread_eV": 0.23, "as_a_percent_of_r²SCAN+rVV10's": 92}, "r²SCAN+rVV10's_median_with_the_gas's_zero-point_energy_eV": 0.32, "by_cell": {"cell 1": {"energy_above_the_free_gas_eV": {"r²SCAN+rVV10": 0.01, "rev-vdW-DF2": 0.15, "PBE0-D3(BJ)": 0.05, "r²SCAN": 0.32}, "r²SCAN+rVV10": {"zero-point_energy_above_the_free_gas's_eV": 0.05, "gas's_wavenumbers_per_cm": [110, 140, 190, 210, 230, 2480], "gas's_bonds_Å": [1.112], "nearest_contacts_Å": "N···Mg 2.44, N···O 2.64, N···O 2.66, N···O 2.71, N···O 2.86, N···O 2.95", "gas's_Bader_charge": -0.07, "from_its_centre_to_the_untouched_film's_nearest_atom_Å": 2.5, "film's_largest_move_Å": "Mg 0.50", "film's_strain_energy_eV": 0.15, "film's_bonds_changed": {"broken": {"Mg–O": 1}, "made": {"Mg–O": 2}}, "gas's_atoms_from_its_centre_Å": "N 0.35 -0.42 0.11; N -0.35 0.42 -0.11", "film's_atoms_within_4_Å_of_that_centre": "O 2.64 0.93 0.07; O -1.06 -1.91 1.77; O -0.89 -0.11 -2.71; Mg 1.02 -1.84 1.98; O -0.76 0.85 2.78; O 1.71 -0.08 2.60; O 0.92 2.98 0.67; Mg -2.23 -0.46 2.32; O 1.39 -2.88 -1.37; Mg -0.58 3.38 -0.58; Mg -2.45 -1.39 -2.05; Si 2.46 2.43 0.65; O -3.42 -0.88 -0.22; O -1.60 2.49 -1.95; Si -1.86 1.20 -2.88; Mg -0.42 2.84 2.33; Si 0.65 0.63 3.58; Mg 0.91 -0.11 -3.75; O 2.40 -2.85 1.09; O -1.87 3.28 0.94; Mg 3.78 0.02 -1.20; O -0.99 -3.20 -2.16"}}, "cell 2": {"energy_above_the_free_gas_eV": {"r²SCAN+rVV10": -0.28, "rev-vdW-DF2": -0.17, "PBE0-D3(BJ)": -0.23, "r²SCAN": 0.01}, "r²SCAN+rVV10": {"zero-point_energy_above_the_free_gas's_eV": 0.05, "gas's_wavenumbers_per_cm": [80, 110, 180, 210, 290, 2490], "gas's_bonds_Å": [1.112], "nearest_contacts_Å": "N···Mg 2.44, N···O 2.63, N···O 2.75, N···O 2.87, N···O 2.91, N···O 2.92", "gas's_Bader_charge": -0.06, "from_its_centre_to_the_untouched_film's_nearest_atom_Å": 2.58, "film's_largest_move_Å": "Mg 0.20", "film's_strain_energy_eV": 0.11, "film's_bonds_changed": "none", "gas's_atoms_from_its_centre_Å": "N -0.24 0.50 -0.01; N 0.24 -0.50 0.01", "film's_atoms_within_4_Å_of_that_centre": "O 0.20 -0.03 -2.70; O 0.00 -1.46 2.45; Mg 1.40 -2.63 -0.19; O 2.23 0.00 2.01; O -1.36 1.50 2.49; O 1.85 1.85 -2.02; Si 1.60 -1.30 2.60; O 1.81 -2.02 -1.92; Mg -1.91 -1.41 2.34; Si 0.58 1.52 -3.01; O -3.28 1.00 0.69; Si 1.03 -1.34 -3.14; O -1.82 -2.77 -1.37; O -0.67 2.47 -2.74; O 2.18 -2.59 1.66; Si -2.64 2.14 1.68; Mg -1.30 3.45 -1.05; O 0.85 3.10 2.09; O 0.71 3.77 -0.59; O -1.80 -3.29 1.18; Si -0.15 2.42 3.14"}}, "cell 3": {"energy_above_the_free_gas_eV": {"r²SCAN+rVV10": 0.4, "rev-vdW-DF2": 0.58, "PBE0-D3(BJ)": 0.45, "r²SCAN": 0.7}, "r²SCAN+rVV10": {"zero-point_energy_above_the_free_gas's_eV": 0.06, "gas's_wavenumbers_per_cm": [90, 160, 170, 270, 330, 2490], "gas's_bonds_Å": [1.111], "nearest_contacts_Å": "N···Mg 2.30, N···O 2.58, N···O 2.59, N···O 2.59, N···O 2.61, N···O 2.79", "gas's_Bader_charge": -0.09, "from_its_centre_to_the_untouched_film's_nearest_atom_Å": 2.36, "film's_largest_move_Å": "Mg 0.28", "film's_strain_energy_eV": 0.31, "film's_bonds_changed": "none", "gas's_atoms_from_its_centre_Å": "N 0.46 0.03 -0.31; N -0.46 -0.03 0.31", "film's_atoms_within_4_Å_of_that_centre": "O 1.74 0.06 1.93; O -0.85 -0.18 -2.55; O -0.08 -2.07 1.85; Mg -1.84 -1.06 1.84; O -2.29 1.33 -0.94; O -0.04 2.26 -1.91; Si -1.36 1.33 -2.27; Si 1.27 -1.41 2.46; Mg 0.97 -0.69 -2.98; Mg 3.22 0.14 0.68; O -2.47 -2.51 0.56; O -3.27 0.43 1.41; O 2.07 0.99 -2.80; O 1.71 -2.39 -2.21; Si -3.37 1.53 0.20; Mg 1.77 2.04 2.63; O -1.63 -0.03 3.46; Mg -0.63 -3.73 0.73; Si 1.25 2.36 -2.88; O 3.56 -1.66 0.04; O 1.68 3.45 0.91; O 0.00 2.95 2.63; O -0.88 3.87 0.26"}}, "cell 4": {"energy_above_the_free_gas_eV": {"r²SCAN+rVV10": 0.25, "rev-vdW-DF2": 0.48, "PBE0-D3(BJ)": 0.31, "r²SCAN": 0.56}, "r²SCAN+rVV10": {"zero-point_energy_above_the_free_gas's_eV": 0.07, "gas's_wavenumbers_per_cm": [150, 220, 250, 270, 300, 2480], "gas's_bonds_Å": [1.112], "nearest_contacts_Å": "N···Mg 2.19, N···O 2.51, N···O 2.56, N···O 2.57, N···O 2.60, N···O 2.64", "gas's_Bader_charge": -0.07, "from_its_centre_to_the_untouched_film's_nearest_atom_Å": 2.6, "film's_largest_move_Å": "Mg 0.69", "film's_strain_energy_eV": 0.17, "film's_bonds_changed": {"broken": {"Mg–O": 1}, "made": {"Mg–O": 1}}, "gas's_atoms_from_its_centre_Å": "N 0.48 -0.18 0.22; N -0.48 0.18 -0.22", "film's_atoms_within_4_Å_of_that_centre": "Mg 2.42 -1.13 -0.15; O -0.38 -0.81 -2.58; O -2.20 -1.46 0.74; O -0.43 2.68 -0.40; O -1.93 1.00 1.77; O 1.10 -2.65 -0.49; O 2.12 0.03 -2.17; O 3.05 0.78 0.39; Mg -0.30 1.44 2.86; Si -2.96 -0.12 1.27; O 1.77 0.70 2.69; Si 1.12 -0.81 -3.17; O -2.22 1.64 -2.15; Si -1.21 2.81 -1.89; O 1.59 -2.04 2.54; O -2.77 -1.50 -1.90; Si 0.55 3.67 0.41; Mg 0.39 -3.55 1.22; Si -2.97 -2.29 -0.46; O 0.46 3.21 1.99; O -0.05 -0.33 3.88; Si 3.20 1.05 1.97; Si -1.67 -1.68 -3.10; Si 1.46 -0.73 3.56"}}, "cell 5": {"energy_above_the_free_gas_eV": {"r²SCAN+rVV10": 0.27, "rev-vdW-DF2": 0.58, "PBE0-D3(BJ)": 0.28, "r²SCAN": 0.56}, "r²SCAN+rVV10": {"zero-point_energy_above_the_free_gas's_eV": 0.06, "gas's_wavenumbers_per_cm": [120, 180, 190, 230, 290, 2480], "gas's_bonds_Å": [1.112], "nearest_contacts_Å": "N···Mg 2.39, N···O 2.49, N···O 2.68, N···O 2.80, N···O 2.80, N···O 2.80", "gas's_Bader_charge": -0.07, "from_its_centre_to_the_untouched_film's_nearest_atom_Å": 2.3, "film's_largest_move_Å": "Mg 1.41", "film's_strain_energy_eV": 0.25, "part_of_that_which_stays_once_the_film_is_relaxed_without_the_gas_eV": 0.1, "film's_bonds_changed": {"broken": {"Mg–O": 4}, "made": {"Mg–O": 3}}, "gas's_atoms_from_its_centre_Å": "N -0.49 -0.21 -0.14; N 0.49 0.21 0.14", "film's_atoms_within_4_Å_of_that_centre": "O 0.31 2.35 -1.11; Mg 2.87 -0.05 0.10; O 2.22 -1.79 0.59; O 1.80 -0.21 -2.30; O -0.15 -2.34 1.84; O 0.64 -0.07 2.92; O -1.92 -0.44 2.25; Si 1.00 -2.81 0.79; Si -0.58 -1.11 2.84; O 0.29 -3.03 -0.67; O -2.08 1.32 -1.98; Si -0.94 2.48 -2.03; O -3.33 -0.51 -0.53; O 2.98 1.60 -0.89; Mg 0.48 1.85 2.94; O -2.07 -2.36 -1.68; Si -3.34 1.01 -1.02; O -0.49 -0.42 -3.73; Si 1.01 -0.99 -3.54; Si 2.74 1.14 -2.40; O -3.29 2.02 0.27; O -1.66 2.37 2.73; Si -1.07 -3.60 -1.33"}}}, "run_times": ["r²SCAN+rVV10 relaxation and vibrations of the free gas, in VASP (2 atoms): 443 s on 16 vCPUs (Intel Xeon).", "single points in r²SCAN+rVV10, then rev-vdW-DF2, then r²SCAN, then PBE0-D3(BJ), in VASP, 17 runs (2 to 112 atoms): 156 to 1,520 s each on 16 vCPUs (AMD EPYC, Intel Xeon).", "r²SCAN+rVV10 relaxation of the film alone, in VASP, 13 runs (110 atoms): 108 to 855 s each on 16 vCPUs (AMD EPYC, Intel Xeon).", "the search for sites and paths with the learned potential PET-MAD-S 1.6, 5 runs (112 atoms): 6,290 to 11,080 s each on 16 vCPUs (AMD EPYC).", "r²SCAN+rVV10 relaxation of the gas at a site, in VASP, 10 runs (112 atoms): 179 to 471 s each on 16 vCPUs (AMD EPYC, Intel Xeon).", "r²SCAN+rVV10 search for the saddle at a top, in VASP, 60 runs (112 atoms): 305 to 6,172 s each on 16 vCPUs (AMD EPYC, Intel Xeon).", "r²SCAN+rVV10 relaxations from both sides of the highest top, in VASP, 5 runs (112 atoms): 998 to 2,008 s each on 16 vCPUs (AMD EPYC, Intel Xeon).", "single points in r²SCAN+rVV10, in VASP, 10 runs (110 atoms): 181 to 357 s each on 16 vCPUs (AMD EPYC, Intel Xeon).", "r²SCAN+rVV10 vibrations of the gas in the held film, in VASP, 10 runs (112 atoms): 567 to 834 s each on 16 vCPUs (AMD EPYC, Intel Xeon)."]}